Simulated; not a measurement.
{"formula": "NiS2", "space_group": "Pa-3", "property": "each d shell's own U and V, and the gap and moments with them", "method": {"name": "linear response for U and V, starting from the crystal as relaxed in r²SCAN", "program": "dft", "settings": {"element": "Ni"}, "run_in": "PBEsol+U+V", "as_run": ["The DFT code calculated U and V by linear response in PBEsol, in the ground state's magnetic order and with no atom moved, and repeated that until they were self-consistent."], "by_quantity": ["band gap, spin moment of Ni: PBEsol with its own U and V"], "in_general": "U, the repulsion within a d shell, and V, that with the ligands' p shells, come from their occupations' response to shifted levels, self-consistently in PBEsol, on the ground state's structure and magnetic order. A U belongs to its functional and orbitals, here the 2+ ions'. Gaps missed measured ones by 0.7 eV on average. A 3d oxide's valence top can be falsely O p, as in LiCoO₂. The DFT code calculates the states, their responses and each U and V. Our own scripts take means, gaps and orbitals' shares from its outputs, and the middle of any V that it gives only as a range.", "caveats": ["U and V are calculated, but the orbitals on which they act were chosen here partly for giving gaps nearer to some measured ones, perhaps including this crystal's."]}, "notes": ["The DFT code calculated U and V by linear response in PBEsol, in the ground state's magnetic order and with no atom moved, and repeated that until they were self-consistent."], "values": {"mean_U_by_linear_response_in_eV": 7.07, "mean_V_to_the_ligands_by_linear_response_in_eV": 0.33, "band_gap_by_PBEsol+U+V_in_eV": 1.63, "largest_moment_of_an_atom_by_PBEsol+U+V_in_μB": 1.48, "d_share_of_the_valence-band_top_by_PBEsol+U+V_in_%": 14}, "structure": {"cell": {"a": 5.695}, "sites": [["Ni", "4a", 0, 0, 0], ["S", "8c", 0.3953, 0.3953, 0.3953]], "relaxed_in": "r²SCAN", "starting_structure": "a measured one from the Crystallography Open Database"}, "notes_on_the_results": {"notes": ["U: Ni 7.07 eV. V: Ni–S 0.33 eV at 2.40 Å.", "Raising the d levels of one Ni atom drives electrons out of its shell at 0.197 per eV with the potential held, and at 0.0835 once the other electrons have responded. U is roughly the difference of those two rates' reciprocals.", "Occupations of the natural d orbitals, out of 1: Ni, 8.41 electrons, majority 0.99 × 5 and minority 0.98 × 3, 0.26 × 2.", "Band gap: U and V give 1.63 eV, the same U alone gives 1.61 eV, and plain PBEsol gives none.", "Moments within atomic spheres, with U and V, with the same U alone and with neither, in turn: Ni 1.48, 1.50 and 0.33 μB.", "Within 0.3 eV of the k-mesh's band edges, the valence band is 83% S p and 14% Ni d, and the conduction band 64% Ni d and 24% S p. Here d is counted on the 2+ ions' orbitals."]}, "run_times": {"this_calculation": ["PBEsol+U+V self-consistent Hubbard parameters by DFPT with ground states and bands (24 atoms, 2×2×2 k-mesh, 1×1×1 q-mesh, spin-polarised): 7.3 min on 32 vCPUs (AMD EPYC)."]}}